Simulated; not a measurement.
{"material": "amorphous InTaO₄ on Si", "family": "amorphous insulators on silicon, germanium and other cubic channels", "design": {"channel": "Si", "host": "In", "guest": "Ta", "share": 0.5, "nitrogen": 0}, "what": "one periodic stack of amorphous InTaO₄ and Si(001), with two interfaces", "formula": "In19Ta19O92Si88", "method": "A stack is periodic, with two abrupt interfaces on Si(001), and has no native oxide, interlayer, hydrogen or fixed charge. The insulator has just enough extra anions to take the electrons of the faces' cut bonds. The insulator was melted and quenched between the faces by the learned potential PET-MAD, with every mass set to 25 u, under restraints that keep the channel whole, its back bonds free of anions, the anions apart and the film unpolarised. Then r²SCAN relaxed it for up to about eight steps at one k-point, with the channel's inner planes held, and lined up the two sides by the potentials at their atoms. The insulator's edges are medians over 6 cells of the glass alone, which PET-MAD quenched and r²SCAN relaxed. They are from PBE0 with 1/ε∞ of exact exchange, in one snapshot of PET-MAD's zero-point and 300 K vibrations. The channel's edges are HSE06's at r²SCAN's lattice, with the valence edge raised as spin–orbit coupling raises r²SCAN's. The code is our DFT code, but for the channel's lattice and spin–orbit shift and the glass's ε∞, which are VASP's.", "check_against_measurements": {"summary": "This method failed its check, against internal photoemission from one group on 12 channels and photoemission from seven groups on silicon. Between channels, a change in the insulator's conduction edge over the channel's valence edge was 0.68 eV off (root mean square), where 0.5 was allowed and predicting no change gives 0.70. A change of insulator was 0.69 eV off for electrons, against 0.64, and 0.87 for holes, against 0.92. Without silica, both were about twice as far off as predicting no change. Against internal photoemission, the conduction edges of insulators other than silica lay 0.5 eV too low on silicon, on average, and 0.5 eV too high on germanium. Barriers for holes were 0.7 eV too high on average, and Al₂O₃'s and HfO₂'s on silicon 0.9 to 2.3 eV too high. Nine of the alloy channels weren't compared, SiGe among them. The channel's gap, which the barrier for electrons subtracts, is unchecked, as are the density, the permittivity and the bonds.", "properties": {}}, "caveats": ["The potential feels no long-range field, and it sets where the ions near the interface end up, and so the interface's dipole. Melting eight pairs again in r²SCAN moved their mean barriers by up to 0.7 eV, and the standard errors leave that out.", "A stack has a gap if r²SCAN gives it over 0.3 eV at its one k-point. The others are averaged in, and the mean is unsound if they are the majority.", "By our own rule, a cell is partly crystallised if its cations' strongest Bragg peak is over half a perfect crystal's. Glassy ones have 0.15 to 0.4 of it, and some lie between.", "The hybrid's gaps of these glasses can miss those of real films by about 2 eV either way. Silica's is 9.9 eV against a measured 8.9 (Afanas'ev and Stesmans, 2000)."], "against_photoemission": "This very pair wasn't compared. In the check's Ta₂O₅ on Si, the barrier for holes is 0.53 eV above one group's measured value. This design may miss by another amount.", "this_stack": {"electron_barrier_ev": 0.411, "hole_barrier_ev": 3.187, "r2scan_gap_at_one_k_point_ev": 0.044}, "mean_of_all_stacks": {"electron_barrier_ev": 0.303, "hole_barrier_ev": 3.295, "percent_with_a_gap": 60.0}, "partly_crystallised": false, "strongest_bragg_peak_of_the_cations": 0.335, "mean_atom_of_the_channel_faces": {"bonds_to_insulator_anions": 2.062, "bonds_to_insulator_cations": 0.0, "bonds_along_the_face": 0.0, "share_with_under_four_bonds": 0.0}, "largest_force_left_ev_angstrom": 0.085, "quench_ps": 13.8, "structure_from_learned_potential": {"lattice_angstrom": [[10.88, 0.0, 0.0], [0.0, 10.88, 0.0], [0.0, 0.0, 30.837]], "sites_fractional": [["Si", 0.0133, 0.0187, 0.4408], ["Si", 0.2202, 0.2289, 0.4416], ["Si", 0.9717, 0.4769, 0.4436], ["Si", 0.2676, 0.7625, 0.4419], ["Si", 0.4743, 0.9726, 0.4448], ["Si", 0.7544, 0.2764, 0.4429], ["Si", 0.5261, 0.5273, 0.4418], ["Si", 0.7259, 0.7398, 0.4362], ["Si", 0.1173, 0.3746, 0.398], ["Si", 0.3733, 0.1237, 0.4005], ["Si", 0.1226, 0.872, 0.3986], ["Si", 0.3747, 0.6231, 0.3976], ["Si", 0.6226, 0.3808, 0.3956], ["Si", 0.8642, 0.1263, 0.3998], ["Si", 0.6131, 0.8774, 0.3948], ["Si", 0.8744, 0.6249, 0.3977], ["Si", 0.9947, 0.2472, 0.3537], ["Si", 0.2494, 0.9995, 0.3542], ["Si", 0.9997, 0.7488, 0.3537], ["Si", 0.2474, 0.4975, 0.3544], ["Si", 0.4972, 0.2484, 0.3545], ["Si", 0.7468, 0.0, 0.3536], ["Si", 0.4958, 0.7468, 0.3517], ["Si", 0.7509, 0.5017, 0.3522], ["Si", 0.125, 0.125, 0.3087], ["Si", 0.375, 0.375, 0.3087], ["Si", 0.125, 0.625, 0.3087], ["Si", 0.375, 0.875, 0.3087], ["Si", 0.625, 0.125, 0.3087], ["Si", 0.875, 0.375, 0.3087], ["Si", 0.625, 0.625, 0.3087], ["Si", 0.875, 0.875, 0.3087], ["Si", 0.0, 0.0, 0.2646], ["Si", 0.25, 0.25, 0.2646], ["Si", 0.0, 0.5, 0.2646], ["Si", 0.25, 0.75, 0.2646], ["Si", 0.5, 0.0, 0.2646], ["Si", 0.75, 0.25, 0.2646], ["Si", 0.5, 0.5, 0.2646], ["Si", 0.75, 0.75, 0.2646], ["Si", 0.125, 0.375, 0.2205], ["Si", 0.375, 0.125, 0.2205], ["Si", 0.125, 0.875, 0.2205], ["Si", 0.375, 0.625, 0.2205], ["Si", 0.625, 0.375, 0.2205], ["Si", 0.875, 0.125, 0.2205], ["Si", 0.625, 0.875, 0.2205], ["Si", 0.875, 0.625, 0.2205], ["Si", 0.0, 0.25, 0.1764], ["Si", 0.25, 0.0, 0.1764], ["Si", 0.0, 0.75, 0.1764], ["Si", 0.25, 0.5, 0.1764], ["Si", 0.5, 0.25, 0.1764], ["Si", 0.75, 0.0, 0.1764], ["Si", 0.5, 0.75, 0.1764], ["Si", 0.75, 0.5, 0.1764], ["Si", 0.125, 0.125, 0.1323], ["Si", 0.375, 0.375, 0.1323], ["Si", 0.125, 0.625, 0.1323], ["Si", 0.375, 0.875, 0.1323], ["Si", 0.625, 0.125, 0.1323], ["Si", 0.875, 0.375, 0.1323], ["Si", 0.625, 0.625, 0.1323], ["Si", 0.875, 0.875, 0.1323], ["Si", 0.0019, 0.0041, 0.0864], ["Si", 0.2475, 0.2514, 0.0883], ["Si", 0.9985, 0.505, 0.0883], ["Si", 0.2509, 0.7488, 0.0871], ["Si", 0.4956, 0.0041, 0.0866], ["Si", 0.7474, 0.25, 0.0869], ["Si", 0.5041, 0.5013, 0.088], ["Si", 0.7512, 0.7459, 0.0879], ["Si", 0.1192, 0.3761, 0.046], ["Si", 0.3792, 0.1441, 0.04], ["Si", 0.1268, 0.8746, 0.0422], ["Si", 0.3836, 0.628, 0.0439], ["Si", 0.6287, 0.3813, 0.0418], ["Si", 0.8758, 0.1307, 0.0419], ["Si", 0.6217, 0.8709, 0.0466], ["Si", 0.8802, 0.6286, 0.0413], ["Si", 0.9817, 0.2778, 0.9968], ["Si", 0.2532, 0.9509, 0.986], ["Si", 0.9809, 0.7801, 0.9971], ["Si", 0.2621, 0.4881, 0.006], ["Si", 0.4785, 0.2909, 0.9959], ["Si", 0.7628, 0.976, 0.0052], ["Si", 0.487, 0.7727, 0.9971], ["Si", 0.775, 0.4852, 0.9986], ["O", 0.9863, 0.5269, 0.7154], ["O", 0.8312, 0.333, 0.734], ["In", 0.2671, 0.5607, 0.9071], ["Ta", 0.2136, 0.2402, 0.741], ["O", 0.7332, 0.8541, 0.6461], ["O", 0.9228, 0.2371, 0.8323], ["In", 0.7549, 0.841, 0.8015], ["O", 0.8427, 0.6699, 0.7948], ["O", 0.3781, 0.8708, 0.9848], ["O", 0.5153, 0.2412, 0.9484], ["O", 0.6882, 0.0136, 0.962], ["O", 0.4957, 0.0081, 0.6862], ["In", 0.9939, 0.7434, 0.6013], ["Ta", 0.4491, 0.933, 0.6297], ["O", 0.5625, 0.0373, 0.6017], ["O", 0.5337, 0.6797, 0.8589], ["O", 0.4516, 0.5156, 0.9173], ["O", 0.0107, 0.5457, 0.588], ["Ta", 0.9989, 0.5057, 0.6478], ["O", 0.1712, 0.1531, 0.8564], ["Ta", 0.7845, 0.3249, 0.8674], ["O", 0.8782, 0.379, 0.6491], ["O", 0.6885, 0.8361, 0.7345], ["O", 0.2881, 0.5716, 0.813], ["Ta", 0.1129, 0.8366, 0.8974], ["O", 0.2347, 0.4146, 0.7235], ["Ta", 0.5874, 0.074, 0.8209], ["O", 0.1073, 0.672, 0.6554], ["O", 0.1263, 0.0825, 0.7732], ["O", 0.8676, 0.0722, 0.7227], ["Ta", 0.2732, 0.0409, 0.8145], ["O", 0.9266, 0.9226, 0.7964], ["In", 0.387, 0.7353, 0.8228], ["Ta", 0.8922, 0.6027, 0.8507], ["O", 0.1189, 0.1209, 0.4494], ["O", 0.6849, 0.2743, 0.5731], ["O", 0.5377, 0.0113, 0.4886], ["O", 0.6606, 0.4374, 0.8887], ["Ta", 0.8673, 0.8729, 0.5258], ["O", 0.637, 0.5281, 0.5867], ["O", 0.7063, 0.5541, 0.9599], ["Ta", 0.8525, 0.4881, 0.759], ["O", 0.2, 0.3311, 0.794], ["O", 0.0663, 0.2269, 0.7069], ["O", 0.3435, 0.1462, 0.7682], ["O", 0.338, 0.2374, 0.6905], ["In", 0.5942, 0.3917, 0.5321], ["Ta", 0.7773, 0.7442, 0.6931], ["O", 0.3853, 0.5547, 0.68], ["O", 0.1657, 0.9233, 0.8437], ["O", 0.879, 0.3833, 0.9835], ["O", 0.7651, 0.6697, 0.8824], ["O", 0.1839, 0.7307, 0.7416], ["O", 0.452, 0.249, 0.5391], ["O", 0.9436, 0.1261, 0.6374], ["O", 0.2534, 0.2772, 0.4892], ["O", 0.5688, 0.8955, 0.8038], ["In", 0.9954, 0.0605, 0.8347], ["O", 0.921, 0.4478, 0.8813], ["O", 0.1829, 0.193, 0.5757], ["O", 0.4792, 0.687, 0.7521], ["O", 0.2891, 0.0926, 0.9989], ["Ta", 0.5304, 0.5555, 0.7176], ["O", 0.1504, 0.4198, 0.6468], ["O", 0.7695, 0.012, 0.5501], ["O", 0.7648, 0.7627, 0.566], ["O", 0.1284, 0.9386, 0.6814], ["Ta", 0.8934, 0.2106, 0.6915], ["Ta", 0.6581, 0.6935, 0.6064], ["O", 0.1958, 0.5618, 0.9677], ["O", 0.774, 0.8157, 0.4783], ["O", 0.5947, 0.1184, 0.7631], ["Ta", 0.3195, 0.4003, 0.6631], ["O", 0.5132, 0.7877, 0.5994], ["O", 0.0482, 0.2169, 0.9556], ["O", 0.228, 0.4692, 0.5432], ["O", 0.9644, 0.9743, 0.4879], ["O", 0.3557, 0.379, 0.9873], ["O", 0.7816, 0.4459, 0.8131], ["O", 0.4864, 0.4772, 0.4889], ["O", 0.0246, 0.5255, 0.4884], ["O", 0.8647, 0.3746, 0.454], ["O", 0.7303, 0.9975, 0.8493], ["O", 0.9696, 0.9265, 0.5881], ["O", 0.3681, 0.8685, 0.4546], ["In", 0.2131, 0.2021, 0.9237], ["O", 0.0463, 0.764, 0.9497], ["In", 0.4958, 0.8819, 0.7387], ["O", 0.2079, 0.3859, 0.8907], ["O", 0.8719, 0.8822, 0.9866], ["In", 0.5444, 0.1929, 0.7032], ["In", 0.6874, 0.3659, 0.6303], ["O", 0.0223, 0.7038, 0.8658], ["Ta", 0.2889, 0.304, 0.55], ["O", 0.1779, 0.7222, 0.5736], ["In", 0.389, 0.4032, 0.8145], ["In", 0.008, 0.952, 0.7376], ["Ta", 0.2046, 0.7835, 0.6861], ["In", 0.606, 0.1169, 0.5372], ["O", 0.3391, 0.8952, 0.7858], ["O", 0.7175, 0.1842, 0.6643], ["O", 0.2632, 0.7408, 0.8856], ["O", 0.0059, 0.4999, 0.8012], ["Ta", 0.6019, 0.6102, 0.9099], ["O", 0.6774, 0.2491, 0.4867], ["O", 0.8092, 0.2142, 0.9107], ["O", 0.3731, 0.8139, 0.6771], ["O", 0.5484, 0.3778, 0.6773], ["O", 0.9698, 0.9568, 0.8922], ["O", 0.6129, 0.656, 0.667], ["O", 0.4954, 0.4344, 0.7578], ["In", 0.8027, 0.0244, 0.9121], ["In", 0.1092, 0.0477, 0.6119], ["O", 0.9803, 0.7408, 0.5281], ["O", 0.4257, 0.0724, 0.8458], ["In", 0.775, 0.0311, 0.6181], ["O", 0.6308, 0.6323, 0.4521], ["O", 0.1975, 0.9604, 0.9368], ["Ta", 0.1318, 0.6124, 0.5316], ["O", 0.2176, 0.6905, 0.4842], ["O", 0.296, 0.979, 0.6121], ["O", 0.6431, 0.2277, 0.8445], ["O", 0.9298, 0.7952, 0.7092], ["O", 0.3636, 0.3687, 0.6062], ["In", 0.0743, 0.3492, 0.8455], ["O", 0.7254, 0.5751, 0.727], ["In", 0.4891, 0.3314, 0.8911], ["O", 0.8502, 0.6421, 0.6419], ["O", 0.5452, 0.7324, 0.9506], ["In", 0.1546, 0.55, 0.7625]]}, "structure_after_r2scan": {"lattice_angstrom": [[10.88, 0.0, 0.0], [0.0, 10.88, 0.0], [0.0, 0.0, 30.837]], "sites_fractional": [["Si", 0.0186, 0.0208, 0.4397], ["Si", 0.2234, 0.23, 0.4409], ["Si", 0.9749, 0.4763, 0.4437], ["Si", 0.2704, 0.764, 0.4415], ["Si", 0.4764, 0.9723, 0.4441], ["Si", 0.7579, 0.2779, 0.4424], ["Si", 0.528, 0.5283, 0.4423], ["Si", 0.7276, 0.7394, 0.4367], ["Si", 0.1194, 0.3754, 0.3975], ["Si", 0.3758, 0.1245, 0.3998], ["Si", 0.1248, 0.8722, 0.398], ["Si", 0.3762, 0.623, 0.3977], ["Si", 0.6236, 0.3819, 0.3957], ["Si", 0.8664, 0.1266, 0.3996], ["Si", 0.6159, 0.8771, 0.3946], ["Si", 0.8768, 0.6255, 0.3981], ["Si", 0.9959, 0.2481, 0.3539], ["Si", 0.2509, 0.0001, 0.3542], ["Si", 0.0004, 0.7494, 0.3536], ["Si", 0.2488, 0.4984, 0.3542], ["Si", 0.4989, 0.2497, 0.3543], ["Si", 0.7481, 0.0007, 0.3536], ["Si", 0.497, 0.7471, 0.3521], ["Si", 0.7521, 0.5027, 0.3527], ["Si", 0.125, 0.125, 0.3087], ["Si", 0.375, 0.375, 0.3087], ["Si", 0.125, 0.625, 0.3087], ["Si", 0.375, 0.875, 0.3087], ["Si", 0.625, 0.125, 0.3087], ["Si", 0.875, 0.375, 0.3087], ["Si", 0.625, 0.625, 0.3087], ["Si", 0.875, 0.875, 0.3087], ["Si", 0.0, 0.0, 0.2646], ["Si", 0.25, 0.25, 0.2646], ["Si", 0.0, 0.5, 0.2646], ["Si", 0.25, 0.75, 0.2646], ["Si", 0.5, 0.0, 0.2646], ["Si", 0.75, 0.25, 0.2646], ["Si", 0.5, 0.5, 0.2646], ["Si", 0.75, 0.75, 0.2646], ["Si", 0.125, 0.375, 0.2205], ["Si", 0.375, 0.125, 0.2205], ["Si", 0.125, 0.875, 0.2205], ["Si", 0.375, 0.625, 0.2205], ["Si", 0.625, 0.375, 0.2205], ["Si", 0.875, 0.125, 0.2205], ["Si", 0.625, 0.875, 0.2205], ["Si", 0.875, 0.625, 0.2205], ["Si", 0.0, 0.25, 0.1764], ["Si", 0.25, 0.0, 0.1764], ["Si", 0.0, 0.75, 0.1764], ["Si", 0.25, 0.5, 0.1764], ["Si", 0.5, 0.25, 0.1764], ["Si", 0.75, 0.0, 0.1764], ["Si", 0.5, 0.75, 0.1764], ["Si", 0.75, 0.5, 0.1764], ["Si", 0.125, 0.125, 0.1323], ["Si", 0.375, 0.375, 0.1323], ["Si", 0.125, 0.625, 0.1323], ["Si", 0.375, 0.875, 0.1323], ["Si", 0.625, 0.125, 0.1323], ["Si", 0.875, 0.375, 0.1323], ["Si", 0.625, 0.625, 0.1323], ["Si", 0.875, 0.875, 0.1323], ["Si", 0.002, 0.0025, 0.0865], ["Si", 0.2497, 0.2485, 0.0888], ["Si", 1.0, 0.5016, 0.0879], ["Si", 0.2517, 0.7476, 0.088], ["Si", 0.4983, 0.9999, 0.0871], ["Si", 0.7528, 0.2463, 0.0879], ["Si", 0.5046, 0.501, 0.0892], ["Si", 0.7528, 0.7432, 0.0877], ["Si", 0.1207, 0.3706, 0.0459], ["Si", 0.3826, 0.1375, 0.0424], ["Si", 0.1272, 0.8713, 0.0435], ["Si", 0.3828, 0.6255, 0.0451], ["Si", 0.6345, 0.3804, 0.0461], ["Si", 0.8768, 0.127, 0.0408], ["Si", 0.621, 0.8655, 0.0463], ["Si", 0.8793, 0.6231, 0.0404], ["Si", 0.9854, 0.273, 0.9958], ["Si", 0.2546, 0.9462, 0.9878], ["Si", 0.9825, 0.7756, 0.9984], ["Si", 0.266, 0.483, 0.0074], ["Si", 0.4884, 0.2872, 0.0015], ["Si", 0.7627, 0.9711, 0.0054], ["Si", 0.4854, 0.7648, 0.998], ["Si", 0.773, 0.4766, 0.998], ["O", 0.998, 0.5215, 0.7141], ["O", 0.8429, 0.3325, 0.7316], ["In", 0.259, 0.5627, 0.9059], ["Ta", 0.2158, 0.2392, 0.7386], ["O", 0.7413, 0.8543, 0.6433], ["O", 0.9118, 0.2313, 0.8319], ["In", 0.7603, 0.8474, 0.7985], ["O", 0.8298, 0.6717, 0.7954], ["O", 0.3773, 0.8626, 0.9855], ["O", 0.5437, 0.2485, 0.9555], ["O", 0.6891, 0.0042, 0.9615], ["O", 0.4998, 0.0031, 0.6815], ["In", 0.9927, 0.7383, 0.599], ["Ta", 0.4509, 0.9296, 0.6255], ["O", 0.5683, 0.037, 0.5997], ["O", 0.5161, 0.6653, 0.8591], ["O", 0.4393, 0.5059, 0.9191], ["O", 0.0193, 0.5402, 0.5861], ["Ta", 0.0148, 0.5003, 0.6461], ["O", 0.1646, 0.1609, 0.8509], ["Ta", 0.7694, 0.3228, 0.8643], ["O", 0.8878, 0.3772, 0.6473], ["O", 0.6963, 0.8421, 0.7313], ["O", 0.297, 0.5676, 0.8076], ["Ta", 0.109, 0.8381, 0.8989], ["O", 0.2627, 0.4107, 0.7236], ["Ta", 0.5818, 0.0671, 0.8196], ["O", 0.1095, 0.6666, 0.6531], ["O", 0.1444, 0.0703, 0.7661], ["O", 0.8756, 0.0733, 0.7219], ["Ta", 0.2705, 0.0449, 0.8146], ["O", 0.933, 0.9245, 0.7945], ["In", 0.3865, 0.7359, 0.8178], ["Ta", 0.884, 0.6058, 0.8505], ["O", 0.1223, 0.1231, 0.4502], ["O", 0.6907, 0.2712, 0.5722], ["O", 0.5402, 0.0096, 0.488], ["O", 0.6417, 0.4283, 0.8849], ["Ta", 0.8761, 0.8738, 0.5246], ["O", 0.6446, 0.5259, 0.5854], ["O", 0.6976, 0.5339, 0.9585], ["Ta", 0.8578, 0.4885, 0.7577], ["O", 0.1345, 0.3315, 0.7799], ["O", 0.077, 0.2177, 0.6988], ["O", 0.3403, 0.1807, 0.7781], ["O", 0.3515, 0.2303, 0.6893], ["In", 0.5984, 0.3896, 0.5314], ["Ta", 0.7861, 0.7468, 0.6908], ["O", 0.398, 0.5561, 0.6779], ["O", 0.1658, 0.9283, 0.8448], ["O", 0.8796, 0.377, 0.9842], ["O", 0.752, 0.6611, 0.883], ["O", 0.1952, 0.7258, 0.7377], ["O", 0.4568, 0.2475, 0.5384], ["O", 0.9423, 0.1209, 0.6341], ["O", 0.2602, 0.2812, 0.4877], ["O", 0.5724, 0.8854, 0.8041], ["In", 0.9942, 0.0605, 0.8347], ["O", 0.9055, 0.4465, 0.8782], ["O", 0.1861, 0.1958, 0.5744], ["O", 0.4865, 0.6953, 0.749], ["O", 0.2966, 0.0848, 0.0015], ["Ta", 0.5414, 0.5646, 0.7156], ["O", 0.1659, 0.4197, 0.6478], ["O", 0.7746, 0.0099, 0.5485], ["O", 0.7764, 0.7601, 0.5651], ["O", 0.132, 0.9336, 0.6773], ["Ta", 0.9033, 0.2094, 0.6895], ["Ta", 0.6645, 0.6923, 0.6038], ["O", 0.1984, 0.5499, 0.968], ["O", 0.7774, 0.8168, 0.478], ["O", 0.5773, 0.0943, 0.759], ["Ta", 0.342, 0.3964, 0.6628], ["O", 0.521, 0.7857, 0.5953], ["O", 0.0531, 0.218, 0.9537], ["O", 0.2368, 0.4711, 0.5429], ["O", 0.9714, 0.9738, 0.4867], ["O", 0.3678, 0.3772, 0.9931], ["O", 0.7773, 0.4403, 0.8085], ["O", 0.4879, 0.4769, 0.4891], ["O", 0.0317, 0.5216, 0.4883], ["O", 0.8671, 0.3757, 0.4545], ["O", 0.7272, 0.9975, 0.8484], ["O", 0.978, 0.9226, 0.5844], ["O", 0.369, 0.8706, 0.4545], ["In", 0.2186, 0.2236, 0.9201], ["O", 0.0439, 0.7572, 0.9504], ["In", 0.504, 0.8914, 0.7376], ["O", 0.1825, 0.403, 0.8857], ["O", 0.8736, 0.8772, 0.9892], ["In", 0.551, 0.1867, 0.6995], ["In", 0.6972, 0.3649, 0.6289], ["O", 0.0083, 0.71, 0.8674], ["Ta", 0.2941, 0.3046, 0.5489], ["O", 0.1807, 0.7223, 0.5736], ["In", 0.4268, 0.4125, 0.8155], ["In", 0.0165, 0.951, 0.7351], ["Ta", 0.2092, 0.7793, 0.6823], ["In", 0.6109, 0.116, 0.5355], ["O", 0.3425, 0.9024, 0.7836], ["O", 0.723, 0.1843, 0.6634], ["O", 0.2524, 0.7402, 0.8838], ["O", 0.9999, 0.5168, 0.8007], ["Ta", 0.5911, 0.5978, 0.9094], ["O", 0.6805, 0.2492, 0.486], ["O", 0.7932, 0.2161, 0.909], ["O", 0.3759, 0.8111, 0.6709], ["O", 0.5506, 0.3752, 0.6742], ["O", 0.9683, 0.9603, 0.8927], ["O", 0.6219, 0.6602, 0.6645], ["O", 0.5232, 0.444, 0.7564], ["In", 0.7992, 0.0279, 0.9111], ["In", 0.1112, 0.0471, 0.6089], ["O", 0.986, 0.7375, 0.5262], ["O", 0.4257, 0.0627, 0.847], ["In", 0.7737, 0.0331, 0.616], ["O", 0.6323, 0.6334, 0.4531], ["O", 0.1945, 0.9502, 0.9394], ["Ta", 0.1379, 0.6122, 0.531], ["O", 0.2231, 0.6918, 0.484], ["O", 0.3001, 0.9803, 0.6077], ["O", 0.64, 0.2238, 0.8356], ["O", 0.9385, 0.7923, 0.7092], ["O", 0.3717, 0.3668, 0.6048], ["In", 0.0592, 0.3515, 0.8411], ["O", 0.7369, 0.5793, 0.7235], ["In", 0.4557, 0.3138, 0.9011], ["O", 0.858, 0.6426, 0.6403], ["O", 0.5423, 0.7196, 0.9519], ["In", 0.1596, 0.5409, 0.7599]]}, "definitions": "The barrier for holes is the channel's valence edge less the insulator's, and that for electrons is the insulator's conduction edge less the channel's. By our own rule, the glass's valence edge passes over one filled level for every 20 anions, which in oxides usually puts it 0.2 to 0.7 eV under the highest, and with nitrogen can put it further. Its conduction edge passes over up to as many empty levels that are spread over fewer than ten atoms.", "run_times": ["r²SCAN and HSE06 on the channel's crystal in our DFT code (8 atoms): 26 s on 16 vCPUs (Intel Xeon).", "melt, quench and vibrations of the glass with PET-MAD, 6 runs (108 atoms): 1,815 to 2,124 s each on 4 vCPUs (AMD EPYC).", "r²SCAN relaxation of the glass in our DFT code, 6 runs (108 atoms): 241 to 476 s each on 16 vCPUs (AMD EPYC).", "levels of the glass in our DFT code, once with HSE06 and twice with dielectric-dependent PBE0, 6 runs (108 atoms): 308 to 527 s each on 16 vCPUs (AMD EPYC, Intel Xeon).", "melt and quench of the insulator on the channel with PET-MAD, 10 runs (218 atoms): 458 to 1,276 s each on 16 vCPUs (AMD EPYC, Intel Xeon).", "r²SCAN relaxation of the stack in our DFT code, 10 runs (218 atoms): 118 to 453 s each on 16 vCPUs (AMD EPYC, Intel Xeon)."]}